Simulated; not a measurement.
{"formula": "BiOCl", "space_group": "P4/nmm", "property": "point defect", "of": {"defect": "Se on Cl's site"}, "method": {"name": "HSE06 supercell at one k-point, with the atoms held where r²SCAN+rVV10 left them after a search in PBEsol, and corrected for its size", "program": "VASP 6.6.1, with our DFT code for the band gap and the permittivities, and pydefect 0.10.1 for the correction"}, "notes": ["Charges from +3 to −1 were calculated, in a supercell of 48 atoms whose images lie 10.7 Å apart. There, at one mean-value k-point, away from Γ, VASP relaxed 15 defect structures with PBEsol, and then, with r²SCAN+rVV10, the best at each charge that the defect held. A relaxation stops, often at its first step in the second functional, once it is predicted to gain under 4 meV more in the first or 8 meV in the second, and that gain is counted. One that runs out of steps may have up to 50 meV left. The size correction (after Kumagai and Oba) uses a static permittivity of 12 to 59 by axis.", "Only the nearest neighbours are listed, so longer bonds may be left out.", "In such a compound of Bi, HSE06's gap may be too wide as well as too narrow, and the levels' depths err with it.", "The remaining notes are on the crystal's structure and ground state.", "Without spin–orbit coupling, a wide gap in r²SCAN+rVV10 of an oxide of Bi is typically within about 10% of the measured edge of absorption.", "With spin–orbit coupling a gap in r²SCAN+rVV10 is usually too narrow, so it needn't be nearer the real one than the gap without."], "structure": {"origin_choice": 2, "cell": {"a": 3.887, "c": 7.377}, "sites": [["Bi", "2c", 0.25, 0.25, 0.17], ["O", "2a", 0.75, 0.25, 0], ["Cl", "2c", 0.25, 0.25, 0.6492]], "relaxed_in": "r²SCAN+rVV10", "starting_structure": "a measured one from the Crystallography Open Database"}, "values": {"host_band_gap_eV": 3.58, "stable_charges": [3, 1, -1], "further_charges_may_be_stable": true, "transition_levels": [{"charges": "+3/+1", "above_valence_band_eV": 0.79, "below_conduction_band_eV": 2.79}, {"charges": "+1/-1", "above_valence_band_eV": 1.43, "below_conduction_band_eV": 2.15}]}, "ground_state": {"method": "r²SCAN+rVV10", "program": "our DFT code", "energy_above_hull_meV_per_atom": 0, "magnetic_order": "none"}, "notes_on_the_results": {"notes": ["VASP then ran HSE06 on five of the defect's structures and on the perfect cell, with the atoms held. Those are the states that were stable in r²SCAN or might become so, and the hybrid hasn't tested any other charge. The valence-band top is the perfect cell's highest level, moved by r²SCAN's step from its k-point to the true top, and the gap of 3.6 eV is HSE06's by our DFT code. These values leave out spin–orbit coupling, which narrows the ground state's gap by 0.33 eV.", "As the Fermi level rises through the gap, the defect's charge goes from +3 to +1, then −1. (+3/+1) lies 0.79 eV above the valence-band top and 2.79 eV below the conduction-band bottom. It takes more than one electron at once, but there the charge +2 lies 0.01 eV higher, so near that a negative U isn't shown. (+1/−1) lies 1.43 eV above the valence-band top and 2.15 eV below the conduction-band bottom. It takes more than one electron at once, but there the charge 0 lies 0.05 eV higher, so near that a negative U isn't shown.", "Counting from the valence-band top, the study from r²SCAN+rVV10's energies, in the same gap, has (+3/+2) at 0.56 eV; (+2/+1) at 0.77 eV; (+1/0) at 1.17 eV; (0/−1) at 1.39 eV.", "At a charge of −1, it has 5 Bi at 2.97 to 3.40 Å, 4 O at 3.32 Å and 4 Cl at 3.47 Å, where Cl had 5 Bi at 3.05 to 3.54 Å, 4 O at 3.24 Å and 4 Cl at 3.52 Å. At a charge of +1, it has 4 Cl at 2.22 to 3.61 Å and 4 Bi at 3.04 to 3.31 Å, where Cl had 5 Bi at 3.05 to 3.54 Å, 4 O at 3.24 Å and 4 Cl at 3.52 Å (of which 1 Bi is now 3.54 Å away and 4 O are now 3.44 to 3.59 Å away), and lies 0.5 Å off the site, and one Cl atom has moved 0.8 Å towards the defect's site. At a charge of +3, it has 4 Cl at 2.18 to 3.49 Å and 1 Bi at 3.05 Å, where Cl had 5 Bi at 3.05 to 3.54 Å, 4 O at 3.24 Å and 4 Cl at 3.52 Å (of which 4 Bi are now 3.37 to 4.05 Å away and 4 O are now 3.76 to 4.34 Å away), and lies 1.2 Å off the site."], "on_the_method": {"known_error": "Only two deep acceptors' levels were checked, which were 0.06 and 0.13 eV deeper than measured."}}, "run_times": {"this_property": ["Our DFT code, r²SCAN single point, 2 runs (6 atoms): 3 s (72 k-points) and 6 s (384 k-points) on 4 vCPUs (AMD EPYC).", "Our DFT code, r²SCAN single point with band energies, 4 runs (6 atoms, 72 k-points): from 4 s (bands at 10 k-points) to 7 s (bands at 51 k-points) on 4 vCPUs (AMD EPYC), summing to 22 s.", "Our DFT code, HSE06 single point with band energies (6 atoms, 75 k-points, bands at 4 k-points): 16 s on 16 vCPUs (AMD EPYC).", "Our DFT code, r²SCAN single point with band energies (6 atoms, 216 k-points, bands at 4 k-points): 6 s on 4 vCPUs (AMD EPYC).", "Our DFT code, r²SCAN DFPT Γ-point phonons, permittivity and Born charges with their ground state (6 atoms, 72 k-points, further k-points of its own for the field's response): 26 s on 4 vCPUs (AMD EPYC).", "Our DFT code, r²SCAN DFPT Γ-point phonons with their ground state (6 atoms, 300 k-points): 18 s on 16 vCPUs (AMD EPYC).", "pydefect, finite-size charge corrections, 20 runs: 1 to 3 s each on 4 vCPUs (AMD EPYC), summing to 43 s.", "Its runs, timed or not, include those on the perfect crystal, and the semilocal search for the defect's structures."]}}